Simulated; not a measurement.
{"formula": "ZnInGaO4", "space_group": "R3m", "property": "point defect", "of": {"defect": "O vacancy", "site": ["O", "3a", 0, 0, 0.3553]}, "method": {"name": "DD-RSH-CAM supercell at one k-point, with the atoms relaxed from where r²SCAN left them after a search in PBEsol, and corrected for its size, with r²SCAN's changes of energy in a larger supercell of 175 atoms", "program": "VASP 6.6.1, with our DFT code for the band gap and the permittivities, and pydefect 0.10.1 for the correction", "known_error": "Seven anion vacancies' levels were 0.2 eV from measured ones on average; those tests had no larger supercell and no relaxation in the hybrid."}, "notes": ["An element's sites are numbered in the order in which the structure lists them.", "In our tests on nine oxides of Zn, Cd or main-group metals, DD-RSH-CAM's gap was always wider than the measured one, by 0.7 eV on average. So this gap may be too wide, and levels may lie nearer one edge or both than is given.", "The remaining notes are on the crystal's structure and ground state.", "The gap of an oxide of Zn, Cd, In or tetravalent Sn in r²SCAN is often half the real one."], "caution": "Some of these results are doubtful; see the notes after them.", "structure": {"cell": {"a": 3.311, "c": 25.764}, "sites": [["Zn", "3a", 0, 0, 0], ["In", "3a", 0, 0, 0.2157], ["Ga", "3a", 0, 0, 0.4316], ["O", "3a", 0, 0, 0.0977], ["O", "3a", 0, 0, 0.3553], ["O", "3a", 0, 0, 0.5074], ["O", "3a", 0, 0, 0.9235]], "relaxed_in": "r²SCAN", "starting_structure": "a calculated one from the Materials Project"}, "values": {"host_band_gap_eV": 4.47, "stable_charges": [2, 0], "further_charges_may_be_stable": true, "transition_levels": [{"charges": "+2/0", "above_valence_band_eV": 3.84, "below_conduction_band_eV": 0.63}]}, "ground_state": {"method": "r²SCAN", "program": "our DFT code", "energy_above_hull_meV_per_atom": 22, "magnetic_order": "none"}, "notes_on_the_results": {"notes": ["Charges from +2 to 0 were calculated, in a supercell of 63 atoms whose images lie 9.9 Å apart. There, at one mean-value k-point, away from Γ, VASP relaxed 21 defect structures with PBEsol, and then, with r²SCAN, the best at each charge that the defect held. A relaxation stops, often at its first step in the second functional, once it is predicted to gain under 4 meV more in the first or 8 meV in the second, and that gain is counted. One that runs out of steps may have up to 50 meV left. The size correction (after Kumagai and Oba) uses a static permittivity of 9.4 to 13.0 by axis. Each of three sites of O had its own search through the charges. The numbers here are for the site O2, on which the defect costs least in r²SCAN, to within 0.1 eV, in mid-gap. Of the four sites that O has, only three were calculated.", "VASP then relaxed the perfect cell and three of the defect's structures in DD-RSH-CAM, on the same lattice. The perfect cell's atoms moved by up to 0.02 Å, which gained 0.05 eV, and the defect's structures were given the same moves beforehand. The valence-band top is the perfect cell's highest level, moved by r²SCAN's step from its k-point to the true top. The gap of 4.47 eV is DD-RSH-CAM's by our DFT code on r²SCAN's structure, plus the 0.05 eV by which relaxing widened it at the cell's k-point. DD-RSH-CAM's share of exact exchange falls from 100% at short range to 24% at long range, which is the inverse of the crystal's electronic permittivity, and is half way between at 0.3 Å.", "With r²SCAN, VASP also relaxed the states that are stable or nearly so in a larger supercell, of 175 atoms whose images lie 12.8 Å apart, and corrected them likewise. That changed their energies by −0.09 eV at +2, +0.03 eV at +1 and −0.01 eV at 0. DD-RSH-CAM wasn't run in that cell, and its energies at those charges are given the same changes.", "As the Fermi level rises through the gap, the defect's charge goes from +2 to 0. (+2/0) lies 3.84 eV above the valence-band top and 0.63 eV below the conduction-band bottom. It takes more than one electron at once (negative U), and there the charge +1 lies 0.11 eV higher. No negative state was found to be stable in the gap.", "Counting from the valence-band top, the study from r²SCAN's energies, in HSE06's gap of 3.0 eV, has (+2/0) at 2.68 eV. That puts (+2/0) 0.33 eV below HSE06's conduction-band bottom.", "At a charge of +2, its nearest Ga (at first 1.96 Å away) moves about 0.3 Å outwards, and its 3 nearest Zn (at first 2.00 Å away) move about 0.35 Å outwards. At a charge of 0, its nearest Ga (at first 1.96 Å away) moves about 0.25 Å outwards, and its 3 nearest Zn (at first 2.00 Å away) move about 0.2 Å inwards.", "The defect's own relaxation in DD-RSH-CAM gained 0.04 eV at +2, 0.03 eV at +1 and 0.05 eV at 0.", "The following capture's numbers are only for information, and aren't settled, since one of its two states isn't counted as stable. At a charge of 0 the defect can capture a hole from the valence-band top, which frees 3.73 eV. The atoms then move, by 4.0 amu^½ Å in mass-weighted distance, and give 1.12 eV to phonons, so the emission peaks at 2.61 eV. Of that relaxation, 0.31 eV is the correction for the cell's size, mostly for the ions' polarisation beyond it. The motion and its forces are only those within the cell. By the forces that set off that motion, the phonons' mean energy is 41 meV, and so the Huang–Rhys factor is 28. That makes the band 0.50 eV wide at half its height in the cold, and 0.62 eV at 300 K. The two states' parabolas cross 1.5 eV up, which is the classical barrier to capture without light. Any error in DD-RSH-CAM's gap passes into these energies. This capture is at the level (+1/0), 3.73 eV above the valence-band top and 0.74 eV below the conduction-band bottom. That isn't among the levels above, since the state at a charge of +1 misses being stable by 0.11 eV where it comes nearest. In that state, with one unpaired electron and 52% of the atoms' spin on three Zn and four O, its nearest Ga (at first 1.96 Å away) moves about 0.25 Å outwards, and its 3 nearest Zn (at first 2.00 Å away) move about 0.1 Å outwards.", "No run was made at a negative charge, since the search stops where PBEsol shows no level of the defect's own for more electrons, so such a state isn't ruled out.", "The levels on the other sites are only for information, and are from r²SCAN's energies in the first supercell, counted from HSE06's valence-band top. On O4 it costs 0.77 eV more in mid-gap, and has (+2/+1) at 2.18 eV; (+1/0) at 2.31 eV. On O1 it costs 1.21 eV more in mid-gap, and has (+2/+1) at 2.05 eV; (+1/0) at 2.05 eV. Another site is within 0.1 eV of the cheapest somewhere in the gap, and its donor and deepest levels may differ from the reported site's by over 0.25 eV, so the real crystal may have both sites' levels."]}, "run_times": {"this_property": ["Our DFT code, r²SCAN DFPT permittivity and Born charges with their ground state (7 atoms, 256 k-points, 256-point k-mesh for the density and further k-points of its own for the field's response): 12 s on 16 vCPUs (AMD EPYC).", "Our DFT code, RPA@r²SCAN dielectric matrix at one q-point with its ground state (7 atoms, 16 k-points, 732 empty bands, 150 eV screening cutoff): 9 s on 4 vCPUs (AMD EPYC).", "Our DFT code, DD-RSH-CAM single point (7 atoms, 121 k-points): 15 s on 16 vCPUs (AMD EPYC).", "Our DFT code, DD-RSH-CAM's screened stand-in single point with band energies (7 atoms, 121 k-points, bands at 3 k-points): 36 s on 16 vCPUs (AMD EPYC).", "Our DFT code, r²SCAN single point (7 atoms, 121 k-points): 4 s on 4 vCPUs (AMD EPYC).", "Our DFT code, HSE06 single point with band energies (7 atoms, 121 k-points, bands at 3 k-points): 31 s on 16 vCPUs (AMD EPYC).", "Our DFT code, r²SCAN single point with band energies (7 atoms, 432 k-points, bands at 4 k-points): 5 s on 4 vCPUs (AMD EPYC).", "Our DFT code, r²SCAN DFPT Γ-point phonons, permittivity and Born charges with their ground state (7 atoms, 256 k-points, 256-point k-mesh for the density and further k-points of its own for the field's response): 15 s on 16 vCPUs (AMD EPYC).", "pydefect, finite-size charge corrections, 24 runs: 2 to 3 s each on 4 vCPUs, summing to 50 s.", "Its runs, timed or not, include those on the perfect crystal, and the semilocal search for the defect's structures."]}}